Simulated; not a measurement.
{"formula": "LaBi3O4Cl4", "space_group": "Amm2", "property": "effective masses", "method": {"name": "r²SCAN without spin–orbit coupling or phonons, as the bare bands' conductivity masses, averaged over each edge's carriers at 300 K", "program": "The DFT code and BoltzTraP2 26.3.1", "known_error": "Without spin–orbit coupling, masses in compounds of Tl, Pb, Bi, Po or At can be far off, and in our tests on two lead chalcogenides were about four times the measured ones or more."}, "notes": ["A carrier's mass is the harmonic mean over directions.", "The distance to the next band is the least at one k-point, among the states within 0.1 eV of the edge.", "Spin–orbit coupling on its heavy atoms can change the masses markedly.", "Coordinates of k are in the reciprocal axes of the conventional cell.", "The remaining notes are on the crystal's structure and ground state.", "With spin–orbit coupling a gap in r²SCAN is usually too narrow, so it needn't be nearer the real one than the gap without."], "structure": {"cell": {"a": 3.96, "b": 7.894, "c": 14.75}, "sites": [["La", "2a", 0, 0, 0], ["Bi", "2a", 0, 0, 0.4808], ["Bi", "4e", 0.5, 0.244, 0.8206], ["O", "2b", 0.5, 0, 0.402], ["O", "2b", 0.5, 0, 0.9033], ["O", "4d", 0, 0.2422, 0.4016], ["Cl", "2a", 0, 0, 0.2208], ["Cl", "2a", 0, 0, 0.7275], ["Cl", "4e", 0.5, 0.244, 0.0776]], "relaxed_in": "r²SCAN", "starting_structure": "a calculated one, made by putting other elements into a structure from the Materials Project or the Crystallography Open Database and relaxing it with the learned potential PET-OMat"}, "values": {"electron_mass_mₑ": 0.37, "electron_masses_by_direction_mₑ": {"along b": 0.33, "along a": 0.33, "along c": 0.49}, "electron_density_of_states_mass_mₑ": 0.37, "effective_density_of_conduction_states_at_300_K_per_cm3": 5.6e+18, "conduction_bottom_at": "zone-boundary point k = (0, 0, 1)", "distance_to_the_next_conduction_band_eV": 1.5, "hole_mass_mₑ": 1.9, "hole_masses_by_direction_mₑ": {"along b": 1.2, "along a": 1.3, "along c": 24}, "hole_density_of_states_mass_mₑ": 3.8, "effective_density_of_valence_states_at_300_K_per_cm3": 1.9e+20, "valence_top_at": "zone-boundary point k = (0.5, 0, 1)", "distance_to_the_next_valence_band_eV": 0.05}, "ground_state": {"method": "r²SCAN", "program": "dft", "energy_above_hull_meV_per_atom": 5, "magnetic_order": "none"}, "notes_on_the_results": {"notes": ["The remaining notes are on the crystal's structure and ground state.", "Without spin–orbit coupling, a wide gap in r²SCAN of an oxide of Bi is typically within about 10% of the measured edge of absorption."]}, "run_times": {"this_property": ["r²SCAN single point with band energies, 2 runs (12 atoms, 54 k-points): 17 s (bands at 48 k-points) and 23 s (bands at 67 k-points) on 4 vCPUs (AMD EPYC).", "r²SCAN single point with band energies, 4 runs (12 atoms, 54 k-points): from 14 s (bands at 249 k-points) to 25 s (bands at 320 k-points) on 16 vCPUs (AMD EPYC), summing to 73 s.", "BoltzTraP2, band interpolation and Boltzmann transport (12 atoms, 4 bands, 607 irreducible k-points): 14 s on 4 vCPUs (Intel Xeon).", "Together these used 23 vCPU-minutes."]}}